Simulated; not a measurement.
{"material": "amorphous SiO₂/largely crystalline HfO₂ with an oxide layer of 75% La and 25% Nb", "family": "dipole layers between amorphous silica and largely crystalline hafnia", "design": {"dopant": "Nb", "codopant": "La", "share": 75}, "added_cations_1e14_per_cm2": {"La": 5.44, "Nb": 1.81}, "method": "Learned potentials made this structure. NEP89 quenched the two films, and PET-MAD relaxed them, and then, with every mass set to 25 u, melted the middle of the stack at 5000 K, held it at 3200 K for 4.5 ps, cooled it to 1400 K in 9 ps and then to 100 K, and relaxed it. r²SCAN at 500 eV (PAW, Γ point, dipole correction) then relaxed it for up to 12 steps, towards 0.12 eV/Å. Atoms tagged 0 stayed where the potentials put them, and those tagged 2 moved as one body. The undoped stacks' and crystalline oxides' values were calculated beforehand in the DFT code, with the same PAW files. A threshold shift is the vacuum step of a blank, which is the same stack with a layer of HfO₂, less this stack's.", "check_against_measurements": "This method missed its check: for six elements, differences between mean shifts were 0.32 V off, where 0.25 was allowed and predicting no change gives 0.44. That supports a large change's direction, and not its size. The other quantities are unchecked. No measured shift was compared for Nb.", "limits": "There is no silicon channel, gate metal or fixed charge, and the layer was put at the interface by hand. The potentials have no explicit long-range electrostatics. PET-MAD's energies favour large dipoles more than r²SCAN's do, so it probably exaggerates differences between layers. The slab's free faces can set its gap. The melt's height is fixed by an assumed volume for each oxide, which the added thickness mostly repeats.", "note": "This is one small glass. Its step scatters from glass to glass by 0.6 to 1.2 V, depending on the layer, so only the mean of many is a prediction. A state's shares are as the DFT code divides it among the atoms, and another division would give other shares.", "zero_of_the_shifts": "The blank only adds HfO₂ to HfO₂, which should shift nothing, yet its vacuum step lies 0.26 ± 0.05 V from that of the stack with no layer, for an unknown cause. So the zero of these shifts is unsure by about that much, and those from the blank were mostly more negative than the measured ones.", "threshold_shift_of_all_cells_V": {"mean": -0.548, "standard_error": 0.065, "cells": 128, "mean_from_the_stack_with_no_layer": -0.283}, "r2SCAN": {"vacuum_step_hafnia_less_silica_eV": -0.23, "slab_gap_eV": 3.671, "highest_filled_state_shares": {"O": 0.95, "Si": 0.0, "Hf": 0.05, "La": 0.0, "Nb": 0.0}, "lowest_empty_state_shares": {"O": 0.31, "Si": 0.01, "Hf": 0.03, "La": 0.05, "Nb": 0.6}, "threshold_shift_V": -0.225, "largest_force_left_eV_per_angstrom": 0.454, "dopants": {"La": {"effective_coordination_number": 5.34, "oxygen_bond_angstrom": 2.419, "share_of_its_oxygens_on_Si": 0.29, "share_of_its_oxygens_on_Hf": 0.54}, "Nb": {"effective_coordination_number": 4.51, "oxygen_bond_angstrom": 1.913, "share_of_its_oxygens_on_Si": 0.5, "share_of_its_oxygens_on_Hf": 0.1}}, "Si_O_Si_bridges": 42, "oxygens_on_one_Si": 12, "O_O_bonds": 0}, "structure_from_the_learned_potentials": {"cell_angstrom": [10.5, 10.5, 30.0], "elements": "O O Si Si Si O O O Si O O Si O O Si O Si O Si Si O O O O O Si O Si O O O O Si O Si Si O O Si O O O O Si O O O O O O Si O O Si O O O O O O Si O Si O Si Si O O O Si Si O O O O O O O Hf O O Hf O Hf O Hf Hf O Hf O Hf Hf O O Hf O O O Hf O O O O O O Hf O O Hf O O Hf O O Hf O Hf O Hf O Hf Hf Hf O Hf O Hf O O O Hf O O O O O O O O O Hf O O Hf O O O O O La La O La La O O O La O Nb La O O O O Nb", "tags": "1110001110011001101110100001111000000010001001111010111100111110101110002211112111212211122112112221222112211121111121111221221112121211221111121111111111111111111111", "positions_angstrom": [[4.744, 9.137, 10.698], [8.528, 1.92, 10.842], [0.995, 8.305, 9.752], [5.177, 0.056, 7.005], [10.236, 8.836, 7.391], [8.065, 0.122, 8.704], [1.986, 3.085, 12.456], [2.194, 9.411, 9.611], [5.401, 0.916, 17.198], [1.141, 4.42, 7.785], [4.697, 5.555, 5.825], [1.199, 1.716, 12.174], [10.163, 9.42, 13.291], [2.021, 5.082, 5.42], [1.091, 3.98, 6.218], [8.996, 7.362, 11.802], [4.884, 7.581, 10.92], [6.965, 6.523, 6.968], [7.947, 0.512, 10.332], [4.694, 5.095, 9.502], [1.192, 6.725, 9.272], [5.476, 10.496, 8.568], [8.039, 6.723, 9.413], [4.266, 1.364, 6.606], [8.49, 2.088, 6.976], [3.159, 6.142, 5.95], [2.283, 10.496, 5.635], [5.059, 0.064, 10.076], [1.691, 5.825, 12.724], [1.151, 1.307, 10.585], [4.712, 6.725, 9.578], [9.384, 10.019, 6.595], [2.674, 8.983, 6.148], [4.204, 9.258, 6.726], [2.622, 1.268, 6.618], [8.585, 3.684, 6.632], [8.774, 4.814, 7.812], [2.877, 6.382, 7.538], [2.254, 0.537, 9.701], [6.706, 0.15, 6.399], [2.934, 7.616, 5.266], [1.292, 8.655, 6.98], [1.97, 0.385, 12.814], [8.154, 0.487, 7.126], [1.854, 2.555, 6.04], [8.477, 9.783, 11.268], [3.121, 4.656, 9.498], [5.102, 9.57, 14.015], [5.242, 4.489, 10.87], [9.471, 7.399, 7.198], [6.241, 4.481, 12.158], [7.084, 4.106, 6.041], [6.376, 7.28, 11.499], [1.208, 9.74, 13.755], [6.338, 0.654, 10.826], [3.738, 7.232, 12.02], [10.009, 3.853, 5.785], [5.543, 4.683, 8.188], [1.274, 10.312, 15.217], [5.711, 5.245, 13.454], [7.826, 6.593, 11.016], [7.775, 8.565, 13.759], [2.117, 7.33, 12.41], [2.164, 1.002, 8.178], [8.822, 8.818, 12.553], [2.068, 5.464, 8.601], [7.587, 0.857, 13.5], [3.722, 0.942, 10.352], [6.447, 2.932, 12.541], [8.352, 6.4, 7.831], [6.032, 5.204, 6.715], [10.206, 9.215, 8.972], [9.463, 3.28, 23.089], [1.957, 10.141, 22.47], [1.932, 1.694, 20.914], [5.483, 8.968, 19.756], [9.026, 5.868, 17.045], [6.693, 10.471, 17.574], [3.4, 8.541, 22.919], [5.632, 6.003, 19.235], [10.352, 5.094, 21.334], [2.747, 6.661, 16.739], [10.042, 8.625, 24.734], [5.961, 3.709, 21.89], [1.988, 1.546, 24.395], [3.169, 1.504, 22.732], [9.987, 7.214, 18.131], [5.125, 5.704, 21.831], [7.208, 5.719, 17.91], [4.217, 3.323, 22.885], [8.774, 1.362, 22.884], [0.591, 0.039, 20.734], [3.95, 8.126, 17.007], [6.898, 4.697, 23.629], [6.073, 10.442, 21.762], [4.434, 0.932, 20.938], [9.854, 6.975, 22.848], [7.3, 7.688, 24.66], [6.025, 6.561, 23.708], [2.118, 10.306, 19.251], [9.968, 10.116, 22.594], [1.593, 3.497, 22.595], [2.069, 8.592, 24.549], [6.792, 1.928, 22.384], [6.275, 6.047, 16.249], [0.714, 6.867, 24.309], [1.811, 6.756, 22.61], [3.749, 3.152, 14.348], [6.297, 7.315, 20.686], [2.55, 5.042, 20.871], [1.98, 4.972, 24.618], [3.613, 1.718, 19.34], [4.854, 3.4, 20.192], [3.046, 8.22, 20.947], [7.895, 9.668, 19.093], [7.569, 3.726, 18.036], [8.808, 5.184, 22.85], [7.765, 4.067, 20.946], [0.888, 3.572, 20.478], [4.097, 0.166, 17.882], [1.32, 6.781, 20.579], [3.111, 5.117, 22.91], [0.6, 3.329, 24.289], [2.432, 3.316, 18.994], [8.47, 8.484, 23.255], [9.984, 1.364, 24.577], [3.632, 8.831, 18.969], [3.743, 4.956, 17.307], [9.806, 1.801, 21.147], [7.467, 10.278, 23.253], [3.853, 4.913, 19.288], [10.004, 5.155, 24.63], [2.855, 6.855, 18.932], [5.484, 8.332, 22.472], [7.53, 6.761, 22.217], [0.53, 5.762, 19.013], [4.03, 6.708, 23.97], [4.396, 10.465, 23.157], [1.006, 7.709, 16.937], [10.11, 3.054, 18.924], [8.313, 2.614, 19.678], [9.644, 0.146, 19.293], [7.628, 9.031, 21.07], [0.776, 10.214, 24.183], [3.337, 5.893, 14.892], [1.115, 4.172, 15.192], [2.072, 8.348, 13.673], [9.01, 8.983, 17.396], [5.038, 2.361, 17.86], [9.664, 3.528, 16.431], [5.512, 7.43, 14.324], [7.677, 5.066, 11.564], [5.279, 3.932, 15.779], [7.907, 10.242, 15.503], [9.42, 1.248, 16.378], [5.681, 1.298, 15.639], [8.488, 3.46, 14.319], [0.55, 10.321, 17.268], [10.261, 1.84, 12.875], [8.385, 2.329, 12.857], [4.872, 1.04, 13.332], [7.196, 0.912, 20.015], [0.25, 8.361, 19.944], [7.872, 7.326, 19.122], [1.101, 8.054, 11.356], [2.351, 4.4, 13.922]]}, "structure_after_r2SCAN": {"cell_angstrom": [10.5, 10.5, 30.0], "elements": "O O Si Si Si O O O Si O O Si O O Si O Si O Si Si O O O O O Si O Si O O O O Si O Si Si O O Si O O O O Si O O O O O O Si O O Si O O O O O O Si O Si O Si Si O O O Si Si O O O O O O O Hf O O Hf O Hf O Hf Hf O Hf O Hf Hf O O Hf O O O Hf O O O O O O Hf O O Hf O O Hf O O Hf O Hf O Hf O Hf Hf Hf O Hf O Hf O O O Hf O O O O O O O O O Hf O O Hf O O O O O La La O La La O O O La O Nb La O O O O Nb", "tags": "1110001110011001101110100001111000000010001001111010111100111110101110002211112111212211122112112221222112211121111121111221221112121211221111121111111111111111111111", "positions_angstrom": [[4.85, 9.145, 10.701], [8.658, 1.818, 10.863], [1.008, 8.28, 9.76], [5.177, 0.056, 7.005], [10.236, 8.836, 7.391], [8.065, 0.122, 8.704], [2.473, 2.955, 12.516], [2.182, 9.417, 9.629], [6.078, 0.774, 17.061], [1.141, 4.42, 7.785], [4.697, 5.555, 5.825], [1.438, 1.768, 12.233], [10.203, 9.483, 12.897], [2.021, 5.082, 5.42], [1.091, 3.98, 6.218], [9.047, 7.321, 11.77], [4.948, 7.588, 10.953], [6.965, 6.523, 6.968], [7.947, 0.5, 10.323], [4.72, 5.097, 9.526], [1.154, 6.719, 9.206], [5.476, 10.496, 8.568], [8.049, 6.756, 9.385], [4.266, 1.364, 6.606], [8.49, 2.088, 6.976], [3.159, 6.142, 5.95], [2.283, 10.496, 5.635], [5.092, 0.078, 10.077], [1.902, 5.7, 12.78], [1.252, 1.341, 10.654], [4.767, 6.723, 9.606], [9.384, 10.019, 6.595], [2.674, 8.983, 6.148], [4.204, 9.258, 6.726], [2.622, 1.268, 6.618], [8.585, 3.684, 6.632], [8.774, 4.814, 7.812], [2.877, 6.382, 7.538], [2.279, 0.542, 9.711], [6.706, 0.15, 6.399], [2.934, 7.616, 5.266], [1.292, 8.655, 6.98], [2.029, 0.358, 12.903], [8.154, 0.487, 7.126], [1.854, 2.555, 6.04], [8.285, 9.652, 11.154], [3.139, 4.679, 9.501], [4.991, 9.437, 13.842], [5.291, 4.446, 10.876], [9.471, 7.399, 7.198], [6.359, 4.47, 12.115], [7.084, 4.106, 6.041], [6.444, 7.26, 11.498], [1.157, 9.656, 13.621], [6.347, 0.76, 10.794], [3.803, 7.235, 12.025], [10.009, 3.853, 5.785], [5.543, 4.683, 8.188], [0.76, 10.139, 15.092], [5.912, 5.274, 13.415], [7.867, 6.583, 10.979], [7.915, 8.593, 13.771], [2.202, 7.227, 12.429], [2.164, 1.002, 8.178], [8.803, 8.798, 12.442], [2.068, 5.464, 8.601], [7.949, 0.785, 13.388], [3.751, 0.93, 10.338], [6.65, 2.947, 12.557], [8.352, 6.4, 7.831], [6.032, 5.204, 6.715], [10.206, 9.215, 8.972], [10.231, 3.21, 23.014], [2.725, 10.07, 22.395], [2.718, 1.611, 20.852], [6.216, 8.934, 19.672], [9.734, 5.913, 16.978], [7.372, 10.33, 17.4], [4.167, 8.47, 22.844], [6.37, 5.983, 19.175], [11.16, 5.058, 21.179], [3.283, 6.569, 16.814], [10.809, 8.554, 24.658], [6.728, 3.639, 21.814], [2.755, 1.475, 24.32], [3.936, 1.434, 22.657], [10.684, 7.25, 18.099], [5.899, 5.625, 21.774], [7.899, 5.741, 17.815], [4.984, 3.252, 22.81], [9.542, 1.291, 22.809], [1.357, -0.054, 20.698], [4.602, 7.979, 16.881], [7.666, 4.626, 23.554], [6.827, 10.385, 21.71], [5.22, 0.908, 20.89], [10.622, 6.904, 22.773], [8.068, 7.617, 24.585], [6.793, 6.49, 23.633], [2.845, 10.192, 19.208], [10.736, 10.045, 22.519], [2.36, 3.426, 22.52], [2.836, 8.522, 24.474], [7.563, 1.854, 22.296], [6.941, 5.927, 16.16], [1.482, 6.796, 24.234], [2.579, 6.686, 22.535], [4.26, 3.144, 14.396], [7.049, 7.285, 20.617], [3.322, 4.948, 20.784], [2.748, 4.901, 24.543], [4.435, 1.675, 19.268], [5.649, 3.349, 20.079], [3.817, 8.171, 20.887], [8.592, 9.653, 18.994], [8.261, 3.778, 18.004], [9.575, 5.114, 22.775], [8.544, 4.006, 20.895], [1.677, 3.454, 20.412], [4.771, 0.078, 17.784], [2.058, 6.67, 20.5], [3.879, 5.046, 22.834], [1.367, 3.258, 24.214], [3.207, 3.209, 18.918], [9.238, 8.413, 23.18], [10.751, 1.293, 24.502], [4.354, 8.761, 18.906], [4.444, 4.896, 17.221], [10.584, 1.737, 21.075], [8.235, 10.207, 23.178], [4.617, 4.862, 19.185], [10.772, 5.084, 24.555], [3.658, 6.79, 18.926], [6.252, 8.262, 22.396], [8.299, 6.71, 22.135], [1.386, 5.791, 18.76], [4.797, 6.637, 23.895], [5.163, 10.394, 23.082], [1.732, 7.908, 17.011], [10.861, 3.077, 18.87], [9.072, 2.598, 19.568], [10.428, 0.037, 19.262], [8.364, 9.003, 20.984], [1.543, 10.143, 24.108], [3.632, 5.959, 14.883], [1.682, 3.982, 15.232], [2.006, 8.276, 13.661], [9.732, 9.004, 17.339], [5.846, 2.232, 17.75], [10.181, 3.56, 16.39], [5.777, 7.474, 14.462], [7.767, 5.033, 11.45], [6.083, 3.792, 15.613], [8.802, 10.292, 15.419], [9.926, 1.364, 16.701], [6.196, 1.1, 15.484], [8.538, 3.272, 14.527], [1.233, 10.405, 17.291], [10.501, 2.128, 12.876], [8.57, 2.35, 12.854], [5.087, 0.945, 13.346], [7.954, 0.897, 19.868], [0.966, 8.251, 19.966], [8.594, 7.336, 19.036], [1.198, 7.912, 11.33], [2.856, 4.366, 13.954]]}, "run_times": ["melt and quench of 2 cells with the learned potential PET-MAD, 64 runs (166 atoms): 2,450 to 6,468 s each on 4 vCPUs (AMD EPYC, Intel Xeon).", "r²SCAN relaxation, 128 runs (166 atoms): 124 to 1,191 s each on 16 vCPUs (AMD EPYC, Intel Xeon).", "HSE06 single point, 4 runs (166 atoms): 526 to 824 s each on 16 vCPUs (AMD EPYC, Intel Xeon)."]}